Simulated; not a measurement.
{"formula": "Sc3Co2Ge3", "space_group": "Cmcm", "property": "altermagnetism and spin splitting", "method": {"name": "r²SCAN", "program": "dft", "known_error": "Its classing of a given order agreed with a second analysis for all 137 antiferromagnets in our tests, so it is as sure as the calculated order and structure."}, "notes": ["The remaining notes are on the crystal's structure and ground state.", "r²SCAN puts the magnetic metals Cr, Fe and Co too low in energy beside many of their compounds, so one that has been made can seem unstable, most of all where that element is among its competing phases.", "r²SCAN can give a metal moments that are too large, or that the real one lacks, and can choose the wrong order."], "values": {"is_altermagnet": false, "largest_spin_moment_within_a_sphere_μB": 1.07, "best_other_order_less_best_altermagnet_meV_per_magnetic_atom": -24}, "structure": {"cell": {"a": 4.029, "b": 9.962, "c": 13.129}, "sites": [["Sc", "4c", 0, 0.1429, 0.25], ["Sc", "8f", 0, 0.4179, 0.1108], ["Co", "8f", 0, 0.2873, 0.5874], ["Ge", "4c", 0, 0.8413, 0.25], ["Ge", "8f", 0, 0.116, 0.0429]], "relaxed_in": "r²SCAN", "starting_structure": "a measured one from the Crystallography Open Database"}, "ground_state": {"method": "r²SCAN", "program": "dft", "energy_above_hull_meV_per_atom": 12, "magnetic_order": "antiferromagnetic"}, "notes_on_the_results": {"notes": ["In the calculated order, spins are parallel out to 4.27 Å, and opposed in all of the Co–Co pairs at 4.82 Å and in all at 5.37 Å. The real crystal's pattern can be another.", "It isn't an altermagnet, since a translation takes one spin's atoms to the other's, which makes the two spins' bands the same at every k-point. Of the orders that were searched, the best altermagnet lies 24 meV per Co higher. That compares the best order of each sort on the structure and k-points of the search's rougher runs, and so leaves out what each gains by relaxing."]}}